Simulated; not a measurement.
{"formula": "YAu4", "space_group": "I4/m", "property": "plasma frequency and Fermi velocity", "method": {"name": "r²SCAN", "program": "The DFT code and BoltzTraP2 26.3.1", "known_error": "In our tests on 28 metals, its plasma frequencies missed the measured ones by 13% in the median and were mostly too high, most of all in the magnets Fe and FeSn, at 1.7 and 2.6 times the measured."}, "notes": ["BoltzTraP2 interpolated the bands from 352 irreducible k-points. The sums over the Fermi surface are at 300 K, without spin–orbit coupling. The plasma frequency is Drude's, unscreened. All electrons are taken to have one mean free path λ, which isn't calculated. Correlations that make electrons heavier are left out."], "structure": {"cell": {"a": 6.742, "c": 4.212}, "sites": [["Y", "2a", 0, 0, 0], ["Au", "8h", 0.1981, 0.4025, 0]], "relaxed_in": "r²SCAN", "starting_structure": "a calculated one from the Open Quantum Materials Database"}, "values": {"plasma_frequency_eV": 4.83, "rms_fermi_velocity_1e5_m_per_s": 7.41, "resistivity_times_mean_free_path_1e-16_ohm_m2": 17.5, "lowest_plasma_frequency_eV": 4.78, "highest_plasma_frequency_eV": 4.86, "resistivity_times_mean_free_path_along_best_axis_1e-16_ohm_m2": 16.7, "resistivity_times_mean_free_path_along_worst_axis_1e-16_ohm_m2": 18.0}, "ground_state": {"method": "r²SCAN", "program": "dft", "energy_above_hull_meV_per_atom": 0, "magnetic_order": "none"}, "notes_on_the_results": {"notes": ["The plasma frequency is 4.86 eV in the ab plane and 4.78 along c, with a root mean square of 4.83. On their own k-mesh, these sums have 0.31 states per eV and atom at the Fermi level.", "The resistivity times λ is 18.0 × 10⁻¹⁶ Ω m² in the ab plane and 16.7 along c, with a harmonic mean of 17.5."]}, "run_times": {"this_property": ["r²SCAN single point with band energies, 3 runs (5 atoms, 500 k-points): from 12 s (bands at 112 k-points) to 29 s (bands at 320 k-points) on 4 vCPUs (AMD EPYC), summing to 57 s.", "BoltzTraP2, band interpolation and Boltzmann transport, 2 runs (5 atoms, 4 bands): 7 s (352 irreducible k-points) and 8 s (112 irreducible k-points) on 4 vCPUs (AMD EPYC).", "Together these used 4.8 vCPU-minutes."]}}